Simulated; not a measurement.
{"formula": "Rb2USe3S", "space_group": "Immm", "property": "band gap", "method": {"name": "HSE06, without phonons or spin–orbit coupling, but for the values that name the coupling", "program": "dft", "known_error": "In our three tests on gaps that end in an empty f level, HSE06 without spin–orbit coupling lay 0 to 1.1 eV above the measured optical gap."}, "notes": ["The change that spin–orbit coupling makes to the gap is from HSE06 made self-consistent with it.", "Coordinates of k are in the reciprocal axes of the conventional cell."], "structure": {"cell": {"a": 5.138, "b": 5.391, "c": 17.019}, "sites": [["Rb", "4i", 0, 0, 0.3552], ["U", "2a", 0, 0, 0], ["Se", "2d", 0.5, 0, 0.5], ["Se", "4i", 0, 0, 0.1526], ["S", "2b", 0, 0.5, 0.5]], "relaxed_in": "r²SCAN+rVV10", "starting_structure": "a calculated one from the Alexandria database"}, "values": {"band_gap_eV": 0.98, "gap_type": "direct", "valence_top_at": "zone-boundary point k = (0.5, 0.5, 0)", "conduction_bottom_at": "zone-boundary point k = (0.5, 0.5, 0)", "least_direct_gap_eV": 0.98, "band_gap_with_spin_orbit_eV": 0.58, "least_direct_gap_with_spin_orbit_eV": 0.58}, "ground_state": {"method": "r²SCAN+rVV10", "program": "dft", "energy_above_hull_meV_per_atom": 50, "band_gap_eV": 0.38, "band_gap_with_spin_orbit_eV": 0.0, "magnetic_order": "none"}, "notes_on_the_results": {"notes": ["The remaining notes are on the crystal's structure and ground state.", "Spin–orbit coupling takes the ground state's density of states at the Fermi level from 0.00 to 0.06 per eV per atom."]}, "run_times": {"this_property": ["HSE06 single point with band energies, 3 runs (7 atoms): from 48 s (32 k-points, bands at 4 k-points) to 9.6 min (48 k-points, bands at 3 k-points) on 16 vCPUs (AMD EPYC), summing to 12 min.", "HSE06 single point, 3 runs (7 atoms): from 41 s (32 k-points) to 7.9 min (48 k-points) on 16 vCPUs (AMD EPYC), summing to 10 min.", "HSE06+SOC single point with band energies, 2 runs (7 atoms, 48 k-points): 39 min (bands at 1 k-point) and 93 min (bands at 5 k-points) on 16 vCPUs (AMD EPYC).", "Together these used 41 vCPU-hours."]}}